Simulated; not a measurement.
{"material": "Cu₃Sn with Ag on 15 of 30 Cu sites", "family": "alloyed compounds of solder joints and wire bonds", "design": {"compound": "Cu3Sn", "pad_additive": "Ag", "pad_percent": 50, "solder_additive": "none", "solder_percent": 20}, "formula": "Cu3Ag3Sn2", "started_from": "a measured structure of the plain compound (Müller and Lidin, Acta Crystallographica B, 2014; Crystallography Open Database 2310774)", "space_group_of_that_start": "Cmcm", "method": "r²SCAN, at 0 K, with the cell and atoms relaxed and without spin–orbit coupling", "check_against_measurements": {"summary": "For plain compounds the change of volume passed its check against diffraction, where differences between two missed by 1.6 percentage points (root mean square, 106 crystals), or 2.1 for those of Fe and Co (19). So did an additive's effect on it in alloys without Fe or Co, missing by 0.8 in 10 series. The heat was compared with calorimetry on 52 crystals, and on 11 additions, whose effects it missed by 3.7 kJ for each mole of atoms, against a bar of 2.5, and the energy above rivals is unchecked.", "properties": {"change of volume": {"bar": "missed, with an error in an additive's effect of 1.01 percentage points in alloys with Fe or Co, the only ones that missed, against a bar of 1 and 1.7 for predicting no change", "least_change_taken_as_resolved": "2.2 percentage points"}, "heat of reaction": {"bar": "missed, with an error in a change of 11 kJ for each mole of atoms, against a bar of 8 and 27 for predicting no change", "least_change_taken_as_resolved": "11.1 kJ/mol of atoms"}}}, "warnings": "The compound is in the lowest of the ordered structures that were tried, which isn't always the one that is known, and it may form only when hot or under pressure. Most measured compounds of Cu, Ni, Fe and Co give out more heat than is calculated, so a positive heat needn't mean that one doesn't form. The rivals are the elements and a list of binary compounds, calculated in the same way, with no solid solutions or ternary compounds. Phonons aren't tested.", "volume_change_on_forming_from_the_solid_elements_percent": -6.44, "heat_of_formation_kJ_per_mole_of_atoms": 3.05, "energy_above_its_rivals_kJ_per_mole_of_atoms": 5.56, "rivals_lowest_mixture_by_shares_of_the_atoms": {"Cu": 0.125, "Ag": 0.375, "CuSn": 0.5}, "largest_move_of_an_atom_on_relaxing_angstrom": 0.73, "largest_strain_of_the_cells_shape_percent": 1.6, "passes_the_test_of_stability": false, "test_of_stability": "On relaxing, no atom moves by over 0.6 Å and the cell's shape strains by at most 12%. The crystal also lies at most 5 kJ for each mole of atoms above its rivals, or, if the compound without additives already lies above its own rivals, at most 5 kJ more than that.", "volume_cubic_angstrom_per_atom": 16.526, "density_g_per_cm3": 9.441, "structure_before_relaxing": {"cell_angstrom": [[4.5493, 0.0, 0.0], [0.0, 2.8978, 25.0876], [0.0, -2.8978, 25.0876]], "symbols": ["Cu", "Cu", "Ag", "Cu", "Ag", "Ag", "Ag", "Ag", "Ag", "Ag", "Cu", "Cu", "Cu", "Cu", "Ag", "Cu", "Cu", "Ag", "Ag", "Cu", "Cu", "Ag", "Cu", "Ag", "Ag", "Cu", "Cu", "Ag", "Ag", "Cu", "Sn", "Sn", "Sn", "Sn", "Sn", "Sn", "Sn", "Sn", "Sn", "Sn"], "fractional_positions": [[0.0, 0.9691, 0.9691], [0.5, 0.0309, 0.0309], [0.0, 0.8696, 0.8696], [0.5, 0.1304, 0.1304], [0.0, 0.7692, 0.7692], [0.5, 0.2308, 0.2308], [0.0, 0.6692, 0.6692], [0.5, 0.3308, 0.3308], [0.0, 0.5686, 0.5686], [0.5, 0.4314, 0.4314], [0.0, 0.7775, 0.2545], [0.5, 0.2225, 0.7455], [0.5, 0.7455, 0.2225], [0.0, 0.2545, 0.7775], [0.0, 0.1693, 0.6625], [0.5, 0.8307, 0.3375], [0.5, 0.3375, 0.8307], [0.0, 0.6625, 0.1693], [0.0, 0.0683, 0.5631], [0.5, 0.9317, 0.4369], [0.5, 0.4369, 0.9317], [0.0, 0.5631, 0.0683], [0.0, 0.968, 0.464], [0.5, 0.032, 0.536], [0.5, 0.536, 0.032], [0.0, 0.464, 0.968], [0.0, 0.8673, 0.3651], [0.5, 0.1327, 0.6349], [0.5, 0.6349, 0.1327], [0.0, 0.3651, 0.8673], [0.0, 0.4662, 0.4662], [0.5, 0.5338, 0.5338], [0.0, 0.3662, 0.3662], [0.5, 0.6338, 0.6338], [0.0, 0.2661, 0.2661], [0.5, 0.7339, 0.7339], [0.0, 0.1663, 0.1663], [0.5, 0.8337, 0.8337], [0.0, 0.0668, 0.0668], [0.5, 0.9332, 0.9332]]}, "structure_after_relaxing": {"cell_angstrom": [[4.5026, 0.0, 0.0], [0.0, 2.944, 24.9336], [0.0, -2.944, 24.9336]], "symbols": ["Cu", "Cu", "Ag", "Cu", "Ag", "Ag", "Ag", "Ag", "Ag", "Ag", "Cu", "Cu", "Cu", "Cu", "Ag", "Cu", "Cu", "Ag", "Ag", "Cu", "Cu", "Ag", "Cu", "Ag", "Ag", "Cu", "Cu", "Ag", "Ag", "Cu", "Sn", "Sn", "Sn", "Sn", "Sn", "Sn", "Sn", "Sn", "Sn", "Sn"], "fractional_positions": [[0.0, 0.97784, 0.97784], [0.5, 0.03694, 0.03694], [0.0, 0.87018, 0.87018], [0.5, 0.12931, 0.12931], [0.0, 0.75727, 0.75727], [0.5, 0.22153, 0.22153], [0.0, 0.66314, 0.66314], [0.5, 0.33143, 0.33143], [0.0, 0.5713, 0.5713], [0.5, 0.44362, 0.44362], [-0.0, 0.8047, 0.23815], [0.5, 0.20804, 0.77759], [0.5, 0.77759, 0.20804], [0.0, 0.23815, 0.8047], [0.0, 0.17119, 0.67677], [0.5, 0.86114, 0.3076], [0.5, 0.3076, 0.86114], [-0.0, 0.67677, 0.17119], [0.0, 0.05952, 0.5648], [0.5, 0.93582, 0.41359], [0.5, 0.41359, 0.93582], [0.0, 0.5648, 0.05952], [-0.0, 0.96477, 0.45214], [0.5, 0.02748, 0.52836], [0.5, 0.52836, 0.02748], [-0.0, 0.45214, 0.96477], [-0.0, 0.88744, 0.3432], [0.5, 0.14082, 0.63829], [0.5, 0.63829, 0.14082], [0.0, 0.3432, 0.88744], [0.0, 0.47936, 0.47936], [0.5, 0.53529, 0.53529], [0.0, 0.36864, 0.36864], [0.5, 0.62624, 0.62624], [0.0, 0.25774, 0.25774], [0.5, 0.7193, 0.7193], [0.0, 0.16244, 0.16244], [0.5, 0.83334, 0.83334], [0.0, 0.06887, 0.06887], [0.5, 0.94479, 0.94479]]}, "additives_sites": "One ordered arrangement, the lowest that the learned potential PET-MAD found on relaxing candidates. It also gave the starting volume.", "unused_percentage": "Where the design's additive is \"none\", nothing is added, and the percentage beside it has no effect.", "run_times": ["search of arrangements with the learned potential PET-MAD (40 atoms): 1,019 s on 16 vCPUs (AMD EPYC).", "r²SCAN relaxation of the cell, 2 runs (40 atoms): 2,183 to 3,301 s each on 16 vCPUs (AMD EPYC, Intel Xeon).", "r²SCAN bands in the DFT code (40 atoms): 231 s on 16 vCPUs (Intel Xeon)."]}